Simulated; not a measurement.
{"formula": "CaC2", "space_group": "I4/mmm", "property": "cell", "units": {"volume": "Å³ per atom", "a": "Å", "c": "Å"}, "notes": ["A calculated cell leaves out zero-point and thermal expansion, unless its method names them.", "The starting structure is a calculated one from the Materials Project, with 3 atoms in the primitive cell.", "A method without structure_from relaxed the crystal itself. Its time sums all of its runs on this crystal, with any search of magnetic orders. A method with structure_from starts from that ground state, whose runs its time leaves out, and so does one with relaxed_again_from, which then relaxes the crystal by its own method. Runs on elements and free atoms, which many crystals share, are mostly left out too. Machines differ, so like runs' times can differ severalfold. K-points are counted before symmetry."], "calculated": {"learned potentials": [{"method": "MACE-MPA-0 (a learned potential that was trained on PBE), at its own relaxed structure and not DFT's", "program": "UPET 0.3.1; MACE 0.3.16; ASE 3.30", "calculation": "a look by learned potentials", "values": {"volume": 16.36}, "vCPU_hours": 0.55, "longest_run": "The learned potentials MACE-MPA-0, PET-MAD, PET-OMat and PET-OMATPES, relaxation in each (19 atoms): 61 s on 4 vCPUs (AMD EPYC)", "time_is_shared_with": ["PET-MAD", "PET-OMATPES", "PET-OMat"]}, {"method": "PET-MAD (a learned potential that was trained on r²SCAN), at its own relaxed structure and not DFT's", "program": "UPET 0.3.1; MACE 0.3.16; ASE 3.30", "calculation": "a look by learned potentials", "values": {"volume": 16.22}, "vCPU_hours": 0.55, "longest_run": "The learned potentials MACE-MPA-0, PET-MAD, PET-OMat and PET-OMATPES, relaxation in each (19 atoms): 61 s on 4 vCPUs (AMD EPYC)", "time_is_shared_with": ["PET-OMATPES", "PET-OMat", "MACE-MPA-0"]}, {"method": "PET-OMat (a learned potential that was trained on PBE), at its own relaxed structure and not DFT's", "program": "UPET 0.3.1; MACE 0.3.16; ASE 3.30", "calculation": "a look by learned potentials", "values": {"volume": 16.09}, "vCPU_hours": 0.55, "longest_run": "The learned potentials MACE-MPA-0, PET-MAD, PET-OMat and PET-OMATPES, relaxation in each (19 atoms): 61 s on 4 vCPUs (AMD EPYC)", "time_is_shared_with": ["PET-MAD", "PET-OMATPES", "MACE-MPA-0"]}, {"method": "PET-OMATPES (a learned potential that was trained on r²SCAN), at its own relaxed structure and not DFT's", "program": "UPET 0.3.1; MACE 0.3.16; ASE 3.30", "calculation": "a look by learned potentials", "values": {"volume": 15.98}, "vCPU_hours": 0.55, "longest_run": "The learned potentials MACE-MPA-0, PET-MAD, PET-OMat and PET-OMATPES, relaxation in each (19 atoms): 61 s on 4 vCPUs (AMD EPYC)", "time_is_shared_with": ["PET-MAD", "PET-OMat", "MACE-MPA-0"]}], "the local density approximation": [{"method": "LDA", "program": "our DFT code", "values": {"volume": 14.78, "a": 3.758, "c": 6.277}, "vCPU_hours": 0.019, "longest_run": "Our DFT code, LDA relaxation (3 atoms, 200 k-points, 6 steps): 4 s on 4 vCPUs (Intel Xeon)"}], "GGAs": [{"method": "AM05", "program": "VASP 6.6.1", "values": {"volume": 15.61, "a": 3.841, "c": 6.35}}, {"method": "BLYP", "program": "our DFT code", "values": {"volume": 16.77, "a": 3.959, "c": 6.418}, "vCPU_hours": 0.019, "longest_run": "Our DFT code, BLYP relaxation (3 atoms, 200 k-points, 5 steps): 4 s on 4 vCPUs (Intel Xeon)"}, {"method": "PBE", "program": "VASP 6.6.1", "values": {"volume": 16.09, "a": 3.888, "c": 6.387}}, {"method": "PBE", "program": "our DFT code", "values": {"volume": 16.12, "a": 3.891, "c": 6.391}, "vCPU_hours": 0.019, "longest_run": "Our DFT code, PBE single point (3 atoms, 200 k-points, spin-polarised): 4 s on 4 vCPUs (Intel Xeon)"}, {"method": "PBEsol", "program": "our DFT code", "values": {"volume": 15.41, "a": 3.82, "c": 6.338}, "vCPU_hours": 0.018, "longest_run": "Our DFT code, PBEsol relaxation (3 atoms, 200 k-points, 6 steps): 4 s on 4 vCPUs (Intel Xeon)"}, {"method": "PBEsol", "program": "VASP 6.6.1", "values": {"volume": 15.4, "a": 3.819, "c": 6.335}}, {"method": "revPBE", "program": "our DFT code", "values": {"volume": 16.7, "a": 3.946, "c": 6.433}, "vCPU_hours": 0.018, "longest_run": "Our DFT code, revPBE single point (3 atoms, 200 k-points, spin-polarised): 4 s on 4 vCPUs (Intel Xeon)"}, {"method": "RPBE", "program": "our DFT code", "values": {"volume": 16.88, "a": 3.964, "c": 6.447}, "vCPU_hours": 0.02, "longest_run": "Our DFT code, RPBE single point (3 atoms, 200 k-points, spin-polarised): 4 s on 4 vCPUs (Intel Xeon)"}], "GGAs with dispersion forces": [{"method": "BEEF-vdW", "program": "VASP 6.6.1", "values": {"volume": 16.43, "a": 3.921, "c": 6.412}}, {"method": "optB86b-vdW", "program": "VASP 6.6.1", "values": {"volume": 15.61, "a": 3.835, "c": 6.367}}, {"method": "optB88-vdW", "program": "VASP 6.6.1", "values": {"volume": 15.73, "a": 3.849, "c": 6.37}}, {"method": "PBE+D3", "program": "our DFT code", "values": {"volume": 15.59, "a": 3.837, "c": 6.353}, "vCPU_hours": 0.017, "longest_run": "Our DFT code, PBE+D3 single point (3 atoms, 200 k-points, spin-polarised): 3 s on 4 vCPUs (Intel Xeon)"}, {"method": "rev-vdW-DF2", "program": "VASP 6.6.1", "values": {"volume": 15.64, "a": 3.84, "c": 6.366}}, {"method": "revPBE+D3", "program": "our DFT code", "values": {"volume": 15.66, "a": 3.843, "c": 6.361}, "vCPU_hours": 0.017, "longest_run": "Our DFT code, revPBE+D3 single point (3 atoms, 200 k-points, spin-polarised): 3 s on 4 vCPUs (Intel Xeon)"}, {"method": "rVV10", "program": "VASP 6.6.1", "values": {"volume": 15.94, "a": 3.87, "c": 6.384}}, {"method": "vdW-DF-cx", "program": "VASP 6.6.1", "values": {"volume": 15.52, "a": 3.827, "c": 6.361}}, {"method": "vdW-DF2", "program": "VASP 6.6.1", "values": {"volume": 16.63, "a": 3.94, "c": 6.43}}, {"method": "vdW-DF3-opt2", "program": "VASP 6.6.1", "values": {"volume": 15.52, "a": 3.828, "c": 6.356}}], "meta-GGAs": [{"method": "LAK", "program": "VASP 6.6.1", "values": {"volume": 16.15, "a": 3.887, "c": 6.413}}, {"method": "MS2", "program": "VASP 6.6.1", "values": {"volume": 15.88, "a": 3.864, "c": 6.383}}, {"method": "OFR2", "program": "VASP 6.6.1", "values": {"volume": 15.45, "a": 3.821, "c": 6.346}}, {"method": "revTPSS", "program": "VASP 6.6.1", "values": {"volume": 15.91, "a": 3.862, "c": 6.4}}, {"method": "r²SCAN", "program": "our DFT code", "values": {"volume": 15.93, "a": 3.866, "c": 6.393}, "vCPU_hours": 0.03, "longest_run": "Our DFT code, r²SCAN single point (3 atoms, 200 k-points, spin-polarised): 6 s on 4 vCPUs (AMD EPYC)"}, {"method": "r²SCAN", "program": "VASP 6.6.1", "values": {"volume": 15.9, "a": 3.864, "c": 6.389}}, {"method": "r²SCAN", "program": "ABINIT 10.8.3", "values": {"volume": 16.11, "a": 3.886, "c": 6.398}}, {"method": "r²SCAN+D3", "program": "our DFT code", "values": {"volume": 15.68, "a": 3.842, "c": 6.375}, "vCPU_hours": 0.021, "longest_run": "Our DFT code, r²SCAN+D3 relaxation (3 atoms, 200 k-points, 6 steps): 4 s on 4 vCPUs (Intel Xeon)"}, {"method": "r²SCAN+D4", "program": "our DFT code", "values": {"volume": 15.78, "a": 3.852, "c": 6.382}, "vCPU_hours": 0.02, "longest_run": "Our DFT code, r²SCAN+D4 relaxation (3 atoms, 200 k-points, 6 steps): 4 s on 4 vCPUs (Intel Xeon)"}, {"method": "r²SCAN+rVV10", "program": "our DFT code", "values": {"volume": 15.72, "a": 3.845, "c": 6.381}, "vCPU_hours": 0.02, "longest_run": "Our DFT code, r²SCAN+rVV10 single point (3 atoms, 200 k-points, spin-polarised): 4 s on 4 vCPUs (Intel Xeon)"}, {"method": "r²SCAN-L", "program": "VASP 6.6.1", "values": {"volume": 15.64, "a": 3.842, "c": 6.358}}, {"method": "SCAN", "program": "VASP 6.6.1", "values": {"volume": 15.78, "a": 3.852, "c": 6.378}}], "hybrid functionals": [{"method": "B3LYP", "program": "our DFT code", "values": {"volume": 16.5, "a": 3.932, "c": 6.4}, "vCPU_hours": 0.1, "longest_run": "Our DFT code, B3LYP relaxation (3 atoms, 5×5×5 k-mesh, 6 steps): 8 s on 16 vCPUs (AMD EPYC)"}, {"method": "HSE06", "program": "our DFT code", "values": {"volume": 16.02, "a": 3.88, "c": 6.384}, "vCPU_hours": 0.17, "longest_run": "Our DFT code, HSE06 relaxation (3 atoms, 5×5×5 k-mesh, 5 steps): 25 s on 16 vCPUs (Intel Xeon)"}, {"method": "HSE06", "program": "VASP 6.6.1", "values": {"volume": 15.99, "a": 3.878, "c": 6.38}}, {"method": "HSE06+D3", "program": "our DFT code", "values": {"volume": 15.4, "a": 3.818, "c": 6.34}, "vCPU_hours": 0.08, "longest_run": "Our DFT code, HSE06+D3 relaxation (3 atoms, 5×5×5 k-mesh, 5 steps): 6 s on 16 vCPUs (AMD EPYC)"}, {"method": "HSEsol", "program": "our DFT code", "values": {"volume": 15.53, "a": 3.832, "c": 6.344}, "vCPU_hours": 0.11, "longest_run": "Our DFT code, HSEsol relaxation (3 atoms, 5×5×5 k-mesh, 5 steps): 13 s on 16 vCPUs (Intel Xeon)"}, {"method": "PBE0", "program": "our DFT code", "values": {"volume": 16.0, "a": 3.878, "c": 6.384}, "vCPU_hours": 0.086, "longest_run": "Our DFT code, r²SCAN single point (3 atoms, 200 k-points, spin-polarised): 6 s on 4 vCPUs (AMD EPYC)"}, {"method": "r²SCAN0", "program": "our DFT code", "values": {"volume": 15.93, "a": 3.869, "c": 6.388}, "vCPU_hours": 0.086, "longest_run": "Our DFT code, r²SCAN0 relaxation (3 atoms, 5×5×5 k-mesh, 5 steps): 7 s on 16 vCPUs (Intel Xeon)"}, {"method": "r²SCANh", "program": "our DFT code", "values": {"volume": 15.94, "a": 3.868, "c": 6.391}, "vCPU_hours": 0.083, "longest_run": "Our DFT code, r²SCANh relaxation (3 atoms, 5×5×5 k-mesh, 4 steps): 7 s on 16 vCPUs (AMD EPYC)"}]}}